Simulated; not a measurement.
{"formula": "BiFe2InO6", "space_group": "R3", "property": "piezoelectric response", "method": {"name": "r²SCAN+U (U = 2.5 eV on Fe), from the Berry phases and stresses of strained cells, the Born charges and the vibrations at Γ, at 0 K, with those charges from Berry phases, and with the electronic permittivity in HSE06, in its magnetic order", "program": "dft", "known_error": "In our tests of r²SCAN on three crystals like wurtzite, d₃₃ was 2 to 20% from the measured one, and a soft crystal's coefficients, or those whose electrons' and atoms' parts largely cancel, can be much further off; none of those tests was on a magnet."}, "notes": ["Perturbation theory here doesn't take r²SCAN with spin, so the electronic permittivity, on which k² and g rest in part, is HSE06's. In our tests HSE06's electronic permittivity was 5% below the measured one in MnO, and 7 to 25% below PBEsol+U's in four oxides.", "The coefficients are the independent ones of one domain, in Voigt's notation, with x along a and y in the plane of a and b. e is for a held strain, and d for a free crystal. Both change sign in the inverted crystal.", "The values leave out spin–orbit coupling.", "The remaining notes are on the crystal's structure and ground state.", "In our tests on oxides, the gap in r²SCAN with a U missed measured ones by 0.5 eV on average, and was about as often too wide as too narrow.", "r²SCAN+U can choose the wrong magnetic order, or give one to a crystal that really has none."], "caution": "Some of these results are doubtful; see the notes after them.", "structure": {"cell": {"a": 5.43, "c": 13.953}, "sites": [["Bi", "3a", 0, 0, 0], ["Fe", "3a", 0, 0, 0.2253], ["Fe", "3a", 0, 0, 0.7244], ["In", "3a", 0, 0, 0.5081], ["O", "9b", 0.0527, 0.7023, 0.7912], ["O", "9b", 0.0933, 0.3506, 0.2917]], "relaxed_in": "r²SCAN+U (U = 2.5 eV on Fe)", "starting_structure": "a calculated one from the Alexandria database"}, "values": {"largest_longitudinal_e_C_per_m2": 2.0, "largest_longitudinal_d_pC_per_N": 9.4, "largest_shear_d_pC_per_N": 10.4, "size_of_hydrostatic_d_pC_per_N": 10.5, "largest_longitudinal_g_mV_m_per_N": 43.0, "largest_thickness_coupling_k2_percent": 9.0, "largest_shear_thickness_coupling_k2_percent": 2.4, "largest_clamped_film_e31f_C_per_m2": 0.31, "largest_harvesting_figure_GPa": 0.37, "e_C_per_m2": {"e11": -0.01, "e14": 0.18, "e15": 0.64, "e22": 0.03, "e31": 1.12, "e33": 2.0}, "d_pC_per_N": {"d11": 0.3, "d14": 2.9, "d15": 10.3, "d22": 0.9, "d31": 0.5, "d33": 9.4}, "elastic_constants_GPa": {"C11": 294, "C12": 148, "C13": 94.5, "C33": 201, "C44": 64.5, "C14": 8.5, "C15": -6.7}}, "ground_state": {"method": "r²SCAN+U", "program": "dft", "energy_above_hull_meV_per_atom": 52, "magnetic_order": "ferrimagnetic"}, "notes_on_the_results": {"notes": ["The longitudinal e is largest in size along c, at +2.00 C/m². Of that, −0.18 comes from the electrons with the atoms held, and +2.18 from the atoms' shifts.", "A plate's most nearly longitudinal thickness vibration has a coupling k² of up to 9.0%, with the plate's normal along c. Along it, the static permittivity with the cell held is 22.6, and the stiffness against stretching is 201 GPa. A shear thickness vibration's k² is up to 2.4%, with the normal along (x, y, z) = (0.73, 0.69, 0.00). Its motion is along (x, y, z) = (−0.06, −0.01, 1.00), with an e of 0.64 C/m² in size and a stiffness at zero field of 64.0 GPa. The static permittivity along that normal is 29.8.", "In a film that its substrate holds in the plane, the transverse coefficient e₃₁,f, which is the charge on its faces for a stretch in the plane, is up to 0.31 C/m² in size, with the film's normal along (x, y, z) = (0.76, 0.63, 0.14). With that normal, e₃₁,f is +0.31 C/m² for a stretch along (x, y, z) = (−0.59, 0.61, 0.53), against −0.08 for one across that. Of the +0.31, +0.03 comes from the electrons with the atoms held, and +0.28 from the atoms' shifts, to which the vibration at 336 cm⁻¹ (95% O, by kinetic energy) gives +0.52. The harvesting figure e₃₁,f²/ε is up to 0.37 GPa, with the normal along (x, y, z) = (0.77, 0.62, 0.16), where the film's relative permittivity is 30.4.", "In size, the largest longitudinal d is 9.4 pC/N, along c. The largest voltage coefficient g of a plate with electrodes on its faces, which is d over the free crystal's permittivity, both along its normal, is 43.0 mV m/N, along c. The largest shear coefficient of any cut is 10.4 pC/N in size, with the field along (x, y, z) = (−1.00, 0.00, 0.07), and the shear in a plane that contains the field. The hydrostatic coefficient, which is the polarisation that an equal pressure on all sides gives, is 10.5 pC/N in size. For a field along the polar axis, in whichever sense gives the larger result, the least of the three principal strain coefficients is 0.5 pC/N. That is no further from zero than its error of 0.8 pC/N, so its sign isn't settled.", "For comparison, the crystal was relaxed again and calculated wholly in PBEsol, with a U of 3.5 eV on Fe. Its volume there is 0.6% smaller. Its gap on the k-mesh is then 1.59 eV. That gives a largest longitudinal e of 1.98 C/m² and d of 10.5 pC/N. That relaxation, and any run in PBEsol with phonons or Berry phases, count in this record's times, but not in its values."]}, "run_times": {"this_property": ["r²SCAN+U finite-difference Γ-point phonons with their ground state (10 atoms, 5×5×5 k-mesh, spin-polarised): 1.9 min on 16 vCPUs (Intel Xeon).", "r²SCAN+U single point with Berry-phase polarisation, 6 runs (10 atoms, spin-polarised): from 29 s to 87 s (both of those: 5×5×5 k-mesh) on 4 vCPUs (Intel Xeon), summing to 5.8 min.", "r²SCAN+U single point with Berry-phase polarisation, 20 runs (10 atoms, 6×6×6 k-mesh, spin-polarised): 7 to 25 s each on 16 vCPUs, summing to 5.4 min.", "HSE06 single point (10 atoms, 50 k-points, spin-polarised): 10 s on 16 vCPUs (AMD EPYC).", "HSE06 DFPT permittivity and Born charges with their ground state (10 atoms, 50 k-points, further k-points of its own for the field's response, spin-polarised): 84 s on 16 vCPUs (AMD EPYC).", "PBEsol+U single point, 2 runs (10 atoms, spin-polarised): 9 s (98 k-points) and 15 s (7×7×7 k-mesh) on 4 vCPUs (AMD EPYC).", "PBEsol+U relaxation (10 atoms, 98 k-points, spin-polarised, 6 steps): 18 s on 4 vCPUs (AMD EPYC).", "PBEsol+U single point with band energies (10 atoms, 7×7×7 k-mesh, bands at 91 k-points, spin-polarised): 21 s on 16 vCPUs (AMD EPYC).", "PBEsol+U single point with band energies (10 atoms, 7×7×7 k-mesh, bands at 34 k-points, spin-polarised): 25 s on 4 vCPUs (AMD EPYC).", "PBEsol+U DFPT Γ-point phonons, permittivity and Born charges with their ground state (10 atoms, 5×5×5 k-mesh, further k-points of its own for the field's response, spin-polarised): 23 s on 16 vCPUs (AMD EPYC).", "PBEsol+U single point with Berry-phase polarisation, 5 runs (10 atoms, 6×6×6 k-mesh, spin-polarised): 28 to 64 s each on 4 vCPUs (Intel Xeon), summing to 4.6 min.", "Together these used 3.3 vCPU-hours."]}}